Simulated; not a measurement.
{"formula": "Na2SrWF8", "space_group": "Pmmm", "property": "relaxed structure and formation energy", "method": {"name": "r²SCAN+U (U = 3 eV on W)", "program": "dft", "known_error": "On oxides and halides with a U in our tests, it missed measured formation enthalpies by 0.03 eV per atom and volumes by 1% on average. Its competing phases and elements may have used any of our builds. Put on one zero, their energies agreed within 0.13 meV per atom in nine of ten, but about one magnetic run in fifty ended in another state."}, "notes": ["A learned potential took the relaxation's first steps, and DFT finished it. No distortion of lower symmetry was looked for, except any that an order of spins or orbitals brings, so the crystal may be unstable against one.", "The values with spin–orbit coupling rest on a further run, with no atom moved and the spins started along c. All the others leave it out.", "The hull is built from a list of measured and predicted phases of these elements, in the same method. Most of those were relaxed by a learned potential and then loosely by DFT, which in a few left the potential's cell as it was.", "The energies of the metals with a U, and of O₂, F₂ and Cl₂, each have a shift that is fitted to measured formation enthalpies.", "In our tests on fluorides of Cr and Co, the method favoured the metal's higher valence by about 0.2 eV per metal atom, which bears on the energy above the hull.", "A label such as F1 counts that element's sites, in the structure's order.", "The formation energy is relative to bcc Na, fcc Sr (ferromagnetic in r²SCAN, unlike the real metal; the moments lower that metal by about 8 meV per Sr atom), W's fitted energy and F₂'s fitted energy.", "Our list of phases has no other structure of this formula, so none was compared.", "The formation energy isn't corrected for spin–orbit coupling.", "The gap in r²SCAN+U may be too narrow, but a U on Mo or W can also open a gap in a crystal that is really a metal.", "The magnetic orders were compared without spin–orbit coupling, which is strong on W, and can change which is lowest.", "r²SCAN+U can choose the wrong magnetic order, or give one to a crystal that really has none."], "caution": "Some of these results are doubtful; see the notes after them.", "structure": {"cell": {"a": 3.7, "b": 5.561, "c": 7.742}, "sites": [["Na", "2q", 0, 0, 0.2403], ["Sr", "1f", 0.5, 0.5, 0], ["W", "1h", 0.5, 0.5, 0.5], ["F", "2m", 0, 0.2364, 0], ["F", "2n", 0, 0.2955, 0.5], ["F", "4v", 0.5, 0.2748, 0.2923]], "relaxed_in": "r²SCAN+U (U = 3 eV on W)", "before_relaxation": {"source": "a calculated one from the Alexandria database", "space_group": "Pmmm", "cell": {"a": 3.778, "b": 5.662, "c": 7.886}, "sites": [["Na", "2q", 0, 0, 0.2378], ["Sr", "1f", 0.5, 0.5, 0], ["W", "1h", 0.5, 0.5, 0.5], ["F", "2m", 0, 0.2401, 0], ["F", "2n", 0, 0.2955, 0.5], ["F", "4v", 0.5, 0.2745, 0.292]]}}, "values": {"formation_energy_eV_per_atom": -3.201, "energy_above_hull_meV_per_atom": 50, "band_gap_eV": 3.4, "gap_is_direct": false, "least_direct_gap_eV": 3.45, "density_g_per_cm3": 4.89, "volume_Å3_per_atom": 13.27, "magnetic_order": "ferromagnetic", "kind_of_order_is_decided_in_this_method": false, "net_moment_μB_per_formula_unit": 2.0, "band_gap_with_spin_orbit_eV": 3.42, "dimensions_of_bonding": 3, "is_polar": false, "nearest_neighbours_Å": {"W–F": 2.04, "Na–F": 2.28, "Sr–F": 2.36}, "neighbours": {"Na": "8 F (2 at 2.28, 4 at 2.43 and 2 at 2.60 Å) [distorted NaF₈ cube]", "Sr": "8 F (4 at 2.36 and 4 at 2.59 Å) [SrF₈ cube]", "W": "8 F (4 at 2.04 and 4 at 2.17 Å) [WF₈ cube]", "F1": "2 Na at 2.28 Å and 2 Sr at 2.36 Å", "F2": "2 W at 2.17 Å (117° apart) and 2 Na at 2.60 Å", "F3": "1 W at 2.04 Å, 2 Na at 2.43 Å and 1 Sr at 2.59 Å"}, "shortest_distances_of_other_pairs_Å": {"Na–Na": 3.7, "Sr–Sr": 3.7, "W–W": 3.7, "Na–Sr": 3.82, "Sr–W": 3.87, "Na–W": 3.9}, "lowest_mixture_of_other_formulas": [{"formula": "Na2WF6", "space_group": "P4_2/mnm", "share_of_atoms": 0.75, "formation_energy_eV_per_atom": -2.916, "structure_is_from": "OQMD"}, {"formula": "SrF2", "space_group": "Fm-3m", "share_of_atoms": 0.25, "formation_energy_eV_per_atom": -4.254, "structure_is_from": "the Materials Project"}], "energy_above_that_mixture_meV_per_atom": 50}, "notes_on_the_results": {"notes": ["Another state ties with parallel spins, which are shown by convention.", "Through its 8 F, Na shares edges with 4 Na, 4 Sr and 4 W. Through its 8 F, Sr shares edges with 8 Na, 2 Sr and 2 W. Through its 8 F, W shares edges with 8 Na, 2 Sr and 2 W.", "The magnetic order is undecided, since the lowest states are too close to rank with confidence.", "The gap depends on the order: in r²SCAN+U and on the same k-points, another state, with opposed spins and no net moment, has a gap that is 0.11 eV wider.", "Occupations of the d shells' natural orbitals, out of 1 for each spin, with U = 3 eV on W: W, majority 0.99, 0.98, 0.27, 0.25, 0.21 and minority 0.25, 0.22, 0.19, 0.11 × 2.", "The electrons with a U may settle in several states, and this is the lowest that a search found in this cell.", "The band gap is indirect, from the zone-boundary point k = (0, 0.5, 0.5) to the zone-boundary point k = (0.5, 0.5, 0). Both edges of the gap belong to the majority spin. The least direct gap within one spin lies at the zone-boundary point k = (0.5, 0.5, 0). Here k is in the reciprocal axes of the conventional cell.", "A U works against bonds between atoms of Mo or W, and favours moments in their place. In our tests the U stretched the Mo–Mo pairs of four halides 0.6 to 0.7 Å beyond their measured lengths, which r²SCAN alone missed by 0.2 to 0.3. It stretched two other crystals' by 0.2, and left several as they were. In this crystal, atoms of Mo or W have moments, and their polyhedra share edges or faces. Not all such neighbours really bond. But if these do, their moments, their couplings and the gap may be false, and a form with shorter bonds may be more stable."]}, "run_times": {"relaxation_and_ground_state": ["The learned potential PET-MAD, first guess at the structure, which DFT may not use (12 atoms): 12 s on 4 vCPUs (AMD EPYC).", "r²SCAN+U single point, 20 runs: from 3 s (12 atoms, 36 k-points, spin-polarised, light settings) to 34 s (12 atoms, 240 k-points, spin-polarised) on 4 vCPUs, summing to 5.2 min.", "r²SCAN+U single point, 3 runs (spin-polarised): from 18 s (24 atoms, 120 k-points) to 23 s (48 atoms, 24 k-points, light settings) on 16 vCPUs (Intel Xeon), summing to 63 s.", "r²SCAN+U search for the lowest filling of the orbitals, 2 runs (12 atoms, 16 k-points, spin-polarised, light settings): 12 to 28 s each on 4 vCPUs (Intel Xeon).", "r²SCAN+U relaxation (12 atoms, 60 k-points, spin-polarised, 7 steps): 12 s on 16 vCPUs (Intel Xeon).", "r²SCAN+U single point with band energies, 3 runs (12 atoms, 240 k-points, spin-polarised): from 14 s (bands at 88 k-points) to 19 s (bands at 23 k-points) on 16 vCPUs (Intel Xeon), summing to 47 s.", "r²SCAN+U single point with band energies (12 atoms, 36 k-points, bands at 14 k-points, spin-polarised): 14 s on 4 vCPUs (Intel Xeon).", "r²SCAN+U+SOC single point with band energies (12 atoms, 36 k-points, bands at 14 k-points): 13 s on 16 vCPUs (Intel Xeon).", "Together these used 61 vCPU-minutes."]}}